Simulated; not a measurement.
{"formula": "Ni11As8", "space_group": "P4_12_12", "property": "orbital make-up of the electronic states", "method": {"name": "r²SCAN, with Löwdin's projections of the states", "program": "our DFT code", "known_error": "In our tests on 61 crystals, our DFT code and VASP agreed within 0.05 eV on a centre and 1 point on a share nine times in ten, but another choice of orbitals often changes a share by 10 to 60% of itself, and typically moves a centre by 0.1 eV, or by 0.3 for an early metal's d and 0.7 for a metal's p."}, "notes": ["Our DFT code projects the states on free atoms' orbitals, made orthogonal by Löwdin's method, and our own script averages over energy, so counts and shares are approximate.", "A shell's centre is the mean energy of the middle 80% of its filled states, over all its element's atoms, and its marks are the means around their 10% and 90% points. Its count includes its share of the bonds, so a formally empty shell has one too.", "Energies are from the Fermi level, and states are counted down to −12 eV, or −17 for As 4s and As 4p. A shell may have gaps between its marks, so its centre is a mean and needn't be a level. Weight in a distant band can pull a mark far out, and the centre too.", "Densities of states are of both spins, and are converged to about 5%, except beside narrow peaks and in dips. Those at the Fermi level are averaged over about 0.1 eV, so beside a steep edge they take in its tail.", "The rest of the states lies in shells that aren't named, such as most elements' outer s, or in no orbital, as between the atoms. Most metals' empty p shells aren't projected on, so their neighbours' counts and shares take in part of that weight."], "structure": {"cell": {"a": 6.822, "c": 21.788}, "sites": [["Ni", "4a", 0.1231, 0.1231, 0], ["Ni", "8b", 0.0631, 0.123, 0.3278], ["Ni", "8b", 0.0704, 0.6269, 0.3279], ["Ni", "8b", 0.1238, 0.6267, 0.9818], ["Ni", "8b", 0.1269, 0.8191, 0.0784], ["Ni", "8b", 0.1232, 0.6893, 0.672], ["As", "4a", 0.3784, 0.3784, 0], ["As", "4a", 0.8705, 0.8705, 0], ["As", "8b", 0.1237, 0.6258, 0.8749], ["As", "8b", 0.1241, 0.1243, 0.1218], ["As", "8b", 0.1217, 0.3706, 0.2501]], "relaxed_in": "r²SCAN", "starting_structure": "a measured one from the Crystallography Open Database"}, "values": {"filled_shells": {"Ni 3d": {"electrons_per_atom": 8.8, "centre_eV": -2.42, "lower_mark_eV": -4.4, "upper_mark_eV": -1.1}, "As 4s": {"electrons_per_atom": 1.7, "centre_eV": -12.14, "lower_mark_eV": -13.6, "upper_mark_eV": -6.8}, "As 4p": {"electrons_per_atom": 3.7, "centre_eV": -4.76, "lower_mark_eV": -7.1, "upper_mark_eV": -1.6}}, "states_at_the_fermi_level_per_eV_per_atom": 0.48, "mean_states_per_eV_per_atom_in_ranges_from_the_fermi_level": {"−1.5 to 0 eV": 0.79, "−0.3 to 0 eV": 0.36, "0 to 0.3 eV": 0.51, "0 to 1.5 eV": 0.46}, "shares_at_the_fermi_level_percent": {"Ni 3d": 60, "As 4p": 29, "As 4s": 6, "the rest": 5}, "states_at_the_fermi_level_per_eV_per_atom_of_its_element": {"Ni 3d": 0.5, "As 4s": 0.068, "As 4p": 0.32}}, "ground_state": {"method": "r²SCAN", "program": "our DFT code", "energy_above_hull_meV_per_atom": 0, "magnetic_order": "none"}, "notes_on_the_results": {"notes": ["Within 1.5 eV of the Fermi level the density of states, per eV and atom and averaged over about 0.1 eV, is highest (1.75) at the lower end of that range. Within 1.5 eV of the Fermi level it is lowest (0.29) at −0.35 eV."]}, "run_times": {"this_property": ["Our DFT code, r²SCAN single point with density of states (76 atoms, 75 k-points, 300-point k-mesh for the density of states): 16 min on 16 vCPUs (AMD EPYC)."]}}